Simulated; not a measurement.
{"formula": "Rh2MnSn", "space_group": "Fm-3m", "property": "magnetocrystalline anisotropy and orbital moments", "method": {"name": "r²SCAN with spin–orbit coupling, by second variation with a local stand-in for r²SCAN's exchange–correlation kernel in the spins' response", "program": "dft", "known_error": "We haven't tested its orbital moments against measurements."}, "notes": ["Orbital moments are means over a site's atoms, within atomic spheres, in second variation, and positive where parallel to the atom's spin.", "The finest k-mesh has 729 points, with 47 empty bands and a smearing of 0.1 eV.", "The remaining notes are on the crystal's structure and ground state.", "r²SCAN can give a metal moments that are too large, or that the real one lacks, and can choose the wrong order."], "values": {"anisotropy_constant_MJ_per_m3": null, "spin_magnetisation_T": 0.95, "orbital_moments_μB": {"spins along a": {"Rh": 0.018, "Mn": 0.016}}}, "measured": ["Measured: saturation moment per atom 0.775 μB (L21, spontaneous magnetisation at 4.2 or 5 K).", "Measured: saturation moment per atom 0.775 μB (L2_1)."], "structure": {"cell": {"a": 6.253}, "sites": [["Rh", "8c", 0.25, 0.25, 0.25], ["Mn", "4a", 0, 0, 0], ["Sn", "4b", 0.5, 0.5, 0.5]], "relaxed_in": "r²SCAN", "starting_structure": "a calculated one from the Alexandria database"}, "ground_state": {"method": "r²SCAN", "program": "dft", "energy_above_hull_meV_per_atom": 0, "magnetic_order": "ferromagnetic"}, "notes_on_the_results": {"notes": ["Spin–orbit coupling is added to the collinear state by second variation. In r²SCAN the spin moments within atomic spheres are Rh 0.51, Mn 4.01 μB.", "The crystal and its order are cubic, so to second order in the coupling no direction is favoured. The fourth-order constant that is left isn't calculated. In a metal it is usually some hundredths of a MJ/m³, but can be much more where an atom has a large orbital moment.", "The remaining notes are on the crystal's structure and ground state.", "The crystal's relaxation began in space group I4/mmm with 4 atoms in the primitive cell, and ended within 0.03 Å of the higher symmetry of space group Fm-3m."]}, "run_times": {"this_property": ["r²SCAN single point with force-theorem magnetic anisotropy (4 atoms, 9×9×9 k-mesh, spin-polarised): 20 s on 4 vCPUs (AMD EPYC)."]}}